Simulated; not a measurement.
{"material": "amorphous Si₀.₈Al₀.₂O₁.₉ on GaN", "family": "amorphous insulators on GaN and silicon carbide", "design": {"channel": "GaN", "host": "Si", "guest": "Al", "share": 0.2, "nitrogen": 0}, "what": "one periodic stack of amorphous Si₀.₈Al₀.₂O₁.₉ and GaN(0001), with two interfaces", "formula": "Al8Ga120H18N120O85Si32", "method": "Quenched from the melt with the learned potential PET-MAD, and partly relaxed in r²SCAN with the channel's inner planes held. The barriers use this stack's line-up, HSE06 edges for the channel, and dielectric-dependent PBE0 edges for the vibrating glass. The channel is two mirrored halves, whose backs are capped with hydrogen and face each other across a gap.", "check_against_measurements": {"summary": "Barriers for holes were compared with 18 photoemission values from three groups, mostly of simple oxides on GaN. A change of insulator within one group's values was 0.63 eV off, against 1.03 eV for predicting no change, but among the metal oxides alone it was hardly better than predicting no change. Barriers for electrons failed the same check (1.6 eV off, no better than no change), and oxynitrides, the interface's own dipole and the other properties are unchecked.", "properties": {"barrier for holes": {"bar": "missed, with an error in a change of 0.63 eV, where 0.5 was allowed and predicting no change gives 1.03", "least_change_taken_as_resolved": "0.65 eV"}}, "failed": {"barrier for electrons": "an error in a change of 1.63 eV, against a bar of 0.50 and 1.60 for predicting no change"}}, "known_limit": "Against 12 measured cases on GaN and SiC, ten of this method's conduction edges were within about 0.8 eV, as often high as low. MgO's was about 3 eV too low, and that of an oxide of Al and Ti 1.5 eV too high. So a change in the barrier for electrons between insulators was no better than predicting none.", "caveats": ["By our own rule, a cell is partly crystallised if its cations' strongest Bragg peak is over half a perfect crystal's. Glassy ones have 0.15 to 0.4 of it, and some lie between.", "The hybrid's gaps of these glasses can miss those of real films by about 2 eV either way. Silica's is 9.9 eV against a measured 8.9 (Afanas'ev and Stesmans, 2000), and MgO's barriers on GaN are 2.3 eV for holes and 0.1 for electrons, against a measured 1.2 and 2.8 (Supardan and colleagues, 2019)."], "against_photoemission": "This very pair wasn't compared. In the check's SiO₂ on GaN, the barrier for holes is within 0.1 eV of the median of 2 series of measurements (whose values span 1.2 eV). This design may miss by another amount.", "quench_ps": 13.8, "partly_crystallised": false, "strongest_bragg_peak_of_the_cations": 0.184, "barriers_ev": {"electrons": 3.356, "holes": 2.467}, "r2scan_gap_at_one_k_point_ev": 1.934, "largest_force_left_ev_angstrom": 0.121, "structure_from_learned_potential": {"lattice_angstrom": [[9.567, 5.524, 0.0], [-9.567, 5.524, 0.0], [0.0, 0.0, 45.092]], "sites_fractional": [["Ga", 0.0058, 0.511, 0.622], ["Ga", 0.1755, 0.8416, 0.622], ["Ga", 0.9898, 0.005, 0.6265], ["Ga", 0.1697, 0.3343, 0.6238], ["Ga", 0.3381, 0.6683, 0.6195], ["Ga", 0.3359, 0.1685, 0.6204], ["Ga", 0.5041, 0.4978, 0.621], ["Ga", 0.6665, 0.8391, 0.6212], ["Ga", 0.5067, 0.0025, 0.6223], ["Ga", 0.6865, 0.3403, 0.6251], ["Ga", 0.841, 0.6802, 0.6165], ["Ga", 0.8446, 0.168, 0.6187], ["N", 0.1697, 0.6735, 0.6074], ["N", 0.3404, 0.0047, 0.6082], ["N", 0.1646, 0.1644, 0.6088], ["N", 0.3382, 0.5005, 0.6073], ["N", 0.5003, 0.8359, 0.6062], ["N", 0.5118, 0.3311, 0.6083], ["N", 0.6688, 0.67, 0.6088], ["N", 0.8312, 0.9949, 0.6049], ["N", 0.6763, 0.1719, 0.6088], ["N", 0.8399, 0.5111, 0.608], ["N", 0.0101, 0.8428, 0.6082], ["N", 0.0095, 0.3474, 0.6082], ["Ga", 0.1667, 0.6676, 0.5643], ["Ga", 0.3345, 0.0005, 0.5646], ["Ga", 0.1649, 0.1656, 0.5655], ["Ga", 0.3332, 0.4993, 0.5645], ["Ga", 0.5003, 0.834, 0.5639], ["Ga", 0.5021, 0.3325, 0.5649], ["Ga", 0.6657, 0.6674, 0.5643], ["Ga", 0.8336, 0.9987, 0.5634], ["Ga", 0.6676, 0.1674, 0.565], ["Ga", 0.8337, 0.5, 0.5642], ["Ga", 0.003, 0.8368, 0.5645], ["Ga", 0.0026, 0.336, 0.5647], ["N", 0.0, 0.5, 0.5504], ["N", 0.1667, 0.8333, 0.5504], ["N", 0.0, 0.0, 0.5504], ["N", 0.1667, 0.3333, 0.5504], ["N", 0.3333, 0.6667, 0.5504], ["N", 0.3333, 0.1667, 0.5504], ["N", 0.5, 0.5, 0.5504], ["N", 0.6667, 0.8333, 0.5504], ["N", 0.5, 0.0, 0.5504], ["N", 0.6667, 0.3333, 0.5504], ["N", 0.8333, 0.6667, 0.5504], ["N", 0.8333, 0.1667, 0.5504], ["Ga", 0.0, 0.5, 0.507], ["Ga", 0.1667, 0.8333, 0.507], ["Ga", 0.0, 0.0, 0.507], ["Ga", 0.1667, 0.3333, 0.507], ["Ga", 0.3333, 0.6667, 0.507], ["Ga", 0.3333, 0.1667, 0.507], ["Ga", 0.5, 0.5, 0.507], ["Ga", 0.6667, 0.8333, 0.507], ["Ga", 0.5, 0.0, 0.507], ["Ga", 0.6667, 0.3333, 0.507], ["Ga", 0.8333, 0.6667, 0.507], ["Ga", 0.8333, 0.1667, 0.507], ["N", 0.1667, 0.6667, 0.4928], ["N", 0.3333, 1.0, 0.4928], ["N", 0.1667, 0.1667, 0.4928], ["N", 0.3333, 0.5, 0.4928], ["N", 0.5, 0.8333, 0.4928], ["N", 0.5, 0.3333, 0.4928], ["N", 0.6667, 0.6667, 0.4928], ["N", 0.8333, 1.0, 0.4928], ["N", 0.6667, 0.1667, 0.4928], ["N", 0.8333, 0.5, 0.4928], ["N", 0.0, 0.8333, 0.4928], ["N", 1.0, 0.3333, 0.4928], ["Ga", 0.1667, 0.6667, 0.4494], ["Ga", 0.3333, 1.0, 0.4494], ["Ga", 0.1667, 0.1667, 0.4494], ["Ga", 0.3333, 0.5, 0.4494], ["Ga", 0.5, 0.8333, 0.4494], ["Ga", 0.5, 0.3333, 0.4494], ["Ga", 0.6667, 0.6667, 0.4494], ["Ga", 0.8333, 1.0, 0.4494], ["Ga", 0.6667, 0.1667, 0.4494], ["Ga", 0.8333, 0.5, 0.4494], ["Ga", 0.0, 0.8333, 0.4494], ["Ga", 1.0, 0.3333, 0.4494], ["N", 0.0, 0.5, 0.4352], ["N", 0.1667, 0.8333, 0.4352], ["N", 0.0, 0.0, 0.4352], ["N", 0.1667, 0.3333, 0.4352], ["N", 0.3333, 0.6667, 0.4352], ["N", 0.3333, 0.1667, 0.4352], ["N", 0.5, 0.5, 0.4352], ["N", 0.6667, 0.8333, 0.4352], ["N", 0.5, 0.0, 0.4352], ["N", 0.6667, 0.3333, 0.4352], ["N", 0.8333, 0.6667, 0.4352], ["N", 0.8333, 0.1667, 0.4352], ["Ga", 0.0, 0.5, 0.3918], ["Ga", 0.1667, 0.8333, 0.3918], ["Ga", 0.0, 0.0, 0.3918], ["Ga", 0.1667, 0.3333, 0.3918], ["Ga", 0.3333, 0.6667, 0.3918], ["Ga", 0.3333, 0.1667, 0.3918], ["Ga", 0.5, 0.5, 0.3918], ["Ga", 0.6667, 0.8333, 0.3918], ["Ga", 0.5, 0.0, 0.3918], ["Ga", 0.6667, 0.3333, 0.3918], ["Ga", 0.8333, 0.6667, 0.3918], ["Ga", 0.8333, 0.1667, 0.3918], ["N", 0.1667, 0.6667, 0.3776], ["N", 0.3333, 1.0, 0.3776], ["N", 0.1667, 0.1667, 0.3776], ["N", 0.3333, 0.5, 0.3776], ["N", 0.5, 0.8333, 0.3776], ["N", 0.5, 0.3333, 0.3776], ["N", 0.6667, 0.6667, 0.3776], ["N", 0.8333, 1.0, 0.3776], ["N", 0.6667, 0.1667, 0.3776], ["N", 0.8333, 0.5, 0.3776], ["N", 0.0, 0.8333, 0.3776], ["N", 1.0, 0.3333, 0.3776], ["H", 0.3333, 1.0, 0.355], ["H", 0.1667, 0.1667, 0.355], ["H", 0.3333, 0.5, 0.355], ["H", 0.5, 0.8333, 0.355], ["H", 0.6667, 0.6667, 0.355], ["H", 0.6667, 0.1667, 0.355], ["H", 0.8333, 0.5, 0.355], ["H", 0.0, 0.8333, 0.355], ["H", 1.0, 0.3333, 0.355], ["Ga", 0.9942, 0.4977, 0.0008], ["Ga", 0.1609, 0.8382, 0.0008], ["Ga", 0.9909, 0.9934, 0.0011], ["Ga", 0.1483, 0.3184, 0.9968], ["Ga", 0.3237, 0.6612, 0.9979], ["Ga", 0.3268, 0.1639, 0.0011], ["Ga", 0.4939, 0.5009, 0.9993], ["Ga", 0.6605, 0.8333, 0.998], ["Ga", 0.4999, 0.0038, 0.0001], ["Ga", 0.6639, 0.3394, 0.0026], ["Ga", 0.8367, 0.668, 0.0006], ["Ga", 0.8219, 0.1559, 0.0008], ["N", 0.159, 0.6667, 0.0133], ["N", 0.3329, 0.9999, 0.0144], ["N", 0.1598, 0.1627, 0.0142], ["N", 0.3209, 0.4917, 0.0122], ["N", 0.4889, 0.8314, 0.0131], ["N", 0.495, 0.3342, 0.0142], ["N", 0.6657, 0.6644, 0.0134], ["N", 0.8249, 0.9942, 0.0158], ["N", 0.661, 0.1715, 0.0148], ["N", 0.8319, 0.499, 0.0156], ["N", 0.9957, 0.8336, 0.0165], ["N", 0.9896, 0.329, 0.0136], ["Ga", 0.1661, 0.6671, 0.057], ["Ga", 0.3337, 0.9999, 0.0576], ["Ga", 0.1655, 0.1665, 0.0573], ["Ga", 0.3313, 0.4985, 0.0563], ["Ga", 0.4986, 0.8328, 0.0567], ["Ga", 0.4993, 0.334, 0.0576], ["Ga", 0.6671, 0.6668, 0.0567], ["Ga", 0.8321, 0.9985, 0.058], ["Ga", 0.666, 0.1671, 0.058], ["Ga", 0.8339, 0.5005, 0.0583], ["Ga", 0.9994, 0.8335, 0.0584], ["Ga", 0.9991, 0.3326, 0.0572], ["N", 0.0, 0.5, 0.0718], ["N", 0.1667, 0.8333, 0.0718], ["N", 0.0, 0.0, 0.0718], ["N", 0.1667, 0.3333, 0.0718], ["N", 0.3333, 0.6667, 0.0718], ["N", 0.3333, 0.1667, 0.0718], ["N", 0.5, 0.5, 0.0718], ["N", 0.6667, 0.8333, 0.0718], ["N", 0.5, 0.0, 0.0718], ["N", 0.6667, 0.3333, 0.0718], ["N", 0.8333, 0.6667, 0.0718], ["N", 0.8333, 0.1667, 0.0718], ["Ga", 0.0, 0.5, 0.1152], ["Ga", 0.1667, 0.8333, 0.1152], ["Ga", 0.0, 0.0, 0.1152], ["Ga", 0.1667, 0.3333, 0.1152], ["Ga", 0.3333, 0.6667, 0.1152], ["Ga", 0.3333, 0.1667, 0.1152], ["Ga", 0.5, 0.5, 0.1152], ["Ga", 0.6667, 0.8333, 0.1152], ["Ga", 0.5, 0.0, 0.1152], ["Ga", 0.6667, 0.3333, 0.1152], ["Ga", 0.8333, 0.6667, 0.1152], ["Ga", 0.8333, 0.1667, 0.1152], ["N", 0.1667, 0.6667, 0.1294], ["N", 0.3333, 1.0, 0.1294], ["N", 0.1667, 0.1667, 0.1294], ["N", 0.3333, 0.5, 0.1294], ["N", 0.5, 0.8333, 0.1294], ["N", 0.5, 0.3333, 0.1294], ["N", 0.6667, 0.6667, 0.1294], ["N", 0.8333, 1.0, 0.1294], ["N", 0.6667, 0.1667, 0.1294], ["N", 0.8333, 0.5, 0.1294], ["N", 0.0, 0.8333, 0.1294], ["N", 1.0, 0.3333, 0.1294], ["Ga", 0.1667, 0.6667, 0.1728], ["Ga", 0.3333, 1.0, 0.1728], ["Ga", 0.1667, 0.1667, 0.1728], ["Ga", 0.3333, 0.5, 0.1728], ["Ga", 0.5, 0.8333, 0.1728], ["Ga", 0.5, 0.3333, 0.1728], ["Ga", 0.6667, 0.6667, 0.1728], ["Ga", 0.8333, 1.0, 0.1728], ["Ga", 0.6667, 0.1667, 0.1728], ["Ga", 0.8333, 0.5, 0.1728], ["Ga", 0.0, 0.8333, 0.1728], ["Ga", 1.0, 0.3333, 0.1728], ["N", 0.0, 0.5, 0.187], ["N", 0.1667, 0.8333, 0.187], ["N", 0.0, 0.0, 0.187], ["N", 0.1667, 0.3333, 0.187], ["N", 0.3333, 0.6667, 0.187], ["N", 0.3333, 0.1667, 0.187], ["N", 0.5, 0.5, 0.187], ["N", 0.6667, 0.8333, 0.187], ["N", 0.5, 0.0, 0.187], ["N", 0.6667, 0.3333, 0.187], ["N", 0.8333, 0.6667, 0.187], ["N", 0.8333, 0.1667, 0.187], ["Ga", 0.0, 0.5, 0.2304], ["Ga", 0.1667, 0.8333, 0.2304], ["Ga", 0.0, 0.0, 0.2304], ["Ga", 0.1667, 0.3333, 0.2304], ["Ga", 0.3333, 0.6667, 0.2304], ["Ga", 0.3333, 0.1667, 0.2304], ["Ga", 0.5, 0.5, 0.2304], ["Ga", 0.6667, 0.8333, 0.2304], ["Ga", 0.5, 0.0, 0.2304], ["Ga", 0.6667, 0.3333, 0.2304], ["Ga", 0.8333, 0.6667, 0.2304], ["Ga", 0.8333, 0.1667, 0.2304], ["N", 0.1667, 0.6667, 0.2446], ["N", 0.3333, 1.0, 0.2446], ["N", 0.1667, 0.1667, 0.2446], ["N", 0.3333, 0.5, 0.2446], ["N", 0.5, 0.8333, 0.2446], ["N", 0.5, 0.3333, 0.2446], ["N", 0.6667, 0.6667, 0.2446], ["N", 0.8333, 1.0, 0.2446], ["N", 0.6667, 0.1667, 0.2446], ["N", 0.8333, 0.5, 0.2446], ["N", 0.0, 0.8333, 0.2446], ["N", 1.0, 0.3333, 0.2446], ["H", 0.3333, 1.0, 0.2672], ["H", 0.1667, 0.1667, 0.2672], ["H", 0.3333, 0.5, 0.2672], ["H", 0.5, 0.8333, 0.2672], ["H", 0.6667, 0.6667, 0.2672], ["H", 0.6667, 0.1667, 0.2672], ["H", 0.8333, 0.5, 0.2672], ["H", 0.0, 0.8333, 0.2672], ["H", 1.0, 0.3333, 0.2672], ["O", 0.6858, 0.5394, 0.8061], ["O", 0.0519, 0.2417, 0.961], ["O", 0.0018, 0.1037, 0.7021], ["O", 0.4099, 0.7903, 0.7592], ["Si", 0.3856, 0.0947, 0.8002], ["O", 0.9778, 0.7587, 0.8108], ["Si", 0.1827, 0.2939, 0.7832], ["Si", 0.356, 0.3316, 0.6734], ["O", 0.7736, 0.9959, 0.8011], ["O", 0.1511, 0.8834, 0.9622], ["O", 0.9753, 0.4561, 0.9543], ["O", 0.0451, 0.5773, 0.6671], ["O", 0.4937, 0.0587, 0.9525], ["O", 0.2284, 0.1382, 0.8687], ["Si", 0.2733, 0.0215, 0.8766], ["O", 0.7219, 0.7708, 0.8238], ["Si", 0.4947, 0.5106, 0.7275], ["Si", 0.3857, 0.4519, 0.8343], ["O", 0.5208, 0.01, 0.6626], ["O", 0.2225, 0.8537, 0.6652], ["O", 0.7932, 0.6755, 0.8674], ["O", 0.8708, 0.2257, 0.8252], ["O", 0.3628, 0.1265, 0.7182], ["Si", 0.3072, 0.511, 0.8941], ["Si", 0.7936, 0.7136, 0.901], ["O", 0.4729, 0.5752, 0.8096], ["O", 0.6536, 0.5896, 0.7168], ["Si", 0.7405, 0.9626, 0.8978], ["Al", 0.5881, 0.3697, 0.7844], ["Si", 0.1653, 0.2136, 0.8884], ["O", 0.8607, 0.2371, 0.7651], ["O", 0.9885, 0.3351, 0.6883], ["O", 0.7122, 0.3739, 0.7638], ["Si", 0.2112, 0.7027, 0.6767], ["O", 0.429, 0.1059, 0.8615], ["O", 0.9012, 0.6579, 0.9635], ["Si", 0.922, 0.1693, 0.6847], ["O", 0.6099, 0.9767, 0.9107], ["O", 0.2256, 0.3431, 0.6624], ["Al", 0.8673, 0.3933, 0.755], ["Si", 0.5164, 0.2695, 0.853], ["O", 0.2501, 0.6003, 0.9605], ["O", 0.0705, 0.2456, 0.8656], ["O", 0.2511, 0.7075, 0.7112], ["O", 0.4895, 0.4872, 0.9582], ["O", 0.2297, 0.0465, 0.8085], ["O", 0.1044, 0.6894, 0.926], ["O", 0.6669, 0.5818, 0.9196], ["Al", 0.8361, 0.6356, 0.8334], ["O", 0.3263, 0.5182, 0.8579], ["O", 0.8682, 0.0795, 0.9174], ["O", 0.0938, 0.4501, 0.8299], ["O", 0.9085, 0.3387, 0.8765], ["Si", 0.1321, 0.5258, 0.7982], ["O", 0.1885, 0.8232, 0.7669], ["Al", 0.5719, 0.4157, 0.9372], ["O", 0.9649, 0.9755, 0.837], ["Si", 0.3168, 0.8194, 0.7825], ["Si", 0.6137, 0.9557, 0.6804], ["O", 0.1811, 0.4397, 0.7762], ["O", 0.1016, 0.9338, 0.7055], ["O", 0.4967, 0.2611, 0.9175], ["Si", 0.8078, 0.9374, 0.8318], ["O", 0.3171, 0.6709, 0.6592], ["O", 0.0294, 0.1718, 0.7908], ["O", 0.0064, 0.5354, 0.7791], ["Si", 0.8298, 0.4269, 0.8737], ["O", 0.6966, 0.3932, 0.9601], ["O", 0.8373, 0.4831, 0.9081], ["O", 0.6537, 0.8608, 0.6603], ["O", 0.4846, 0.4131, 0.7565], ["O", 0.5012, 0.4523, 0.6599], ["O", 0.1653, 0.5094, 0.9057], ["O", 0.7499, 0.9742, 0.8619], ["O", 0.4185, 0.9683, 0.7988], ["O", 0.9486, 0.7956, 0.9149], ["O", 0.2817, 0.3262, 0.8122], ["O", 0.44, 0.6346, 0.9088], ["O", 0.5194, 0.2428, 0.8163], ["Si", 0.989, 0.3146, 0.8496], ["O", 0.5272, 0.8654, 0.7087], ["Si", 0.9672, 0.9425, 0.6966], ["O", 0.2263, 0.2337, 0.7547], ["O", 0.103, 0.1118, 0.9164], ["Si", 0.8197, 0.3965, 0.9383], ["Al", 0.5571, 0.6527, 0.9356], ["O", 0.7205, 0.8107, 0.9061], ["Si", 0.8775, 0.1601, 0.7933], ["O", 0.8337, 0.8498, 0.7179], ["Al", 0.2643, 0.0161, 0.6898], ["Si", 0.9161, 0.4311, 0.6858], ["Si", 0.3642, 0.2348, 0.7421], ["Si", 0.6334, 0.6551, 0.7997], ["O", 0.9381, 0.9013, 0.6613], ["O", 0.8968, 0.4642, 0.7187], ["O", 0.2952, 0.0028, 0.9114], ["O", 0.89, 0.6892, 0.7513], ["Si", 0.9915, 0.1007, 0.9409], ["O", 0.7564, 0.0932, 0.6917], ["O", 0.8958, 0.5279, 0.846], ["O", 0.7094, 0.05, 0.9688], ["O", 0.4715, 0.3896, 0.8524], ["O", 0.4169, 0.5995, 0.7259], ["O", 0.3882, 0.3598, 0.7094], ["Si", 0.3941, 0.1186, 0.9357], ["Al", 0.0161, 0.7087, 0.7759], ["Si", 0.1353, 0.5692, 0.9359], ["O", 0.6662, 0.3314, 0.8668], ["O", 0.6662, 0.7091, 0.7657], ["Si", 0.6451, 0.0771, 0.9394], ["O", 0.9443, 0.9672, 0.9619], ["O", 0.2864, 0.3591, 0.9022], ["Si", 0.7707, 0.7126, 0.7384], ["O", 0.9443, 0.1492, 0.6497], ["O", 0.2515, 0.6852, 0.8047], ["O", 0.4312, 0.187, 0.7696], ["O", 0.5904, 0.7717, 0.9622], ["O", 0.1642, 0.8852, 0.8593], ["Al", 0.0869, 0.9251, 0.8296], ["O", 0.7959, 0.373, 0.6601], ["Si", 0.0277, 0.766, 0.9421], ["O", 0.7505, 0.2359, 0.9291], ["O", 0.3233, 0.168, 0.6634], ["O", 0.3308, 0.1698, 0.9611], ["Si", 0.4018, 0.7392, 0.7259]]}, "structure_after_r2scan": {"lattice_angstrom": [[9.567, 5.524, 0.0], [-9.567, 5.524, 0.0], [0.0, 0.0, 45.092]], "sites_fractional": [["Ga", 0.0051, 0.5081, 0.6225], ["Ga", 0.1756, 0.8383, 0.6226], ["Ga", 0.9895, 0.0017, 0.6268], ["Ga", 0.1691, 0.3309, 0.6245], ["Ga", 0.3381, 0.6656, 0.6202], ["Ga", 0.3357, 0.1657, 0.621], ["Ga", 0.5039, 0.4953, 0.6218], ["Ga", 0.6662, 0.8366, 0.6218], ["Ga", 0.507, 0.0002, 0.6232], ["Ga", 0.6863, 0.3377, 0.6257], ["Ga", 0.8408, 0.6778, 0.6177], ["Ga", 0.8448, 0.1653, 0.6195], ["N", 0.1695, 0.6705, 0.6078], ["N", 0.3405, 0.0021, 0.6086], ["N", 0.1647, 0.1619, 0.6091], ["N", 0.338, 0.4978, 0.6078], ["N", 0.5, 0.8338, 0.6067], ["N", 0.5114, 0.3288, 0.6087], ["N", 0.6685, 0.6674, 0.6091], ["N", 0.8311, 0.9926, 0.6052], ["N", 0.6766, 0.1695, 0.6092], ["N", 0.8396, 0.5089, 0.6084], ["N", 0.0103, 0.8396, 0.6085], ["N", 0.0096, 0.3449, 0.6086], ["Ga", 0.1667, 0.6675, 0.5646], ["Ga", 0.3346, 0.0004, 0.5649], ["Ga", 0.1648, 0.1655, 0.5657], ["Ga", 0.3332, 0.4992, 0.5649], ["Ga", 0.5003, 0.834, 0.5644], ["Ga", 0.502, 0.3323, 0.5652], ["Ga", 0.6657, 0.6673, 0.5646], ["Ga", 0.8336, 0.9984, 0.5637], ["Ga", 0.6676, 0.1672, 0.5654], ["Ga", 0.8337, 0.4999, 0.5645], ["Ga", 0.0032, 0.8367, 0.5648], ["Ga", 0.0027, 0.3359, 0.5649], ["N", 0.0, 0.5, 0.5504], ["N", 0.1667, 0.8333, 0.5504], ["N", 0.0, 0.0, 0.5504], ["N", 0.1667, 0.3333, 0.5504], ["N", 0.3333, 0.6667, 0.5504], ["N", 0.3333, 0.1667, 0.5504], ["N", 0.5, 0.5, 0.5504], ["N", 0.6667, 0.8333, 0.5504], ["N", 0.5, 0.0, 0.5504], ["N", 0.6667, 0.3333, 0.5504], ["N", 0.8333, 0.6667, 0.5504], ["N", 0.8333, 0.1667, 0.5504], ["Ga", 0.0, 0.5, 0.507], ["Ga", 0.1667, 0.8333, 0.507], ["Ga", 0.0, 0.0, 0.507], ["Ga", 0.1667, 0.3333, 0.507], ["Ga", 0.3333, 0.6667, 0.507], ["Ga", 0.3333, 0.1667, 0.507], ["Ga", 0.5, 0.5, 0.507], ["Ga", 0.6667, 0.8333, 0.507], ["Ga", 0.5, 0.0, 0.507], ["Ga", 0.6667, 0.3333, 0.507], ["Ga", 0.8333, 0.6667, 0.507], ["Ga", 0.8333, 0.1667, 0.507], ["N", 0.1667, 0.6667, 0.4928], ["N", 0.3333, 1.0, 0.4928], ["N", 0.1667, 0.1667, 0.4928], ["N", 0.3333, 0.5, 0.4928], ["N", 0.5, 0.8333, 0.4928], ["N", 0.5, 0.3333, 0.4928], ["N", 0.6667, 0.6667, 0.4928], ["N", 0.8333, 1.0, 0.4928], ["N", 0.6667, 0.1667, 0.4928], ["N", 0.8333, 0.5, 0.4928], ["N", 0.0, 0.8333, 0.4928], ["N", 1.0, 0.3333, 0.4928], ["Ga", 0.1667, 0.6667, 0.4494], ["Ga", 0.3333, 1.0, 0.4494], ["Ga", 0.1667, 0.1667, 0.4494], ["Ga", 0.3333, 0.5, 0.4494], ["Ga", 0.5, 0.8333, 0.4494], ["Ga", 0.5, 0.3333, 0.4494], ["Ga", 0.6667, 0.6667, 0.4494], ["Ga", 0.8333, 1.0, 0.4494], ["Ga", 0.6667, 0.1667, 0.4494], ["Ga", 0.8333, 0.5, 0.4494], ["Ga", 0.0, 0.8333, 0.4494], ["Ga", 1.0, 0.3333, 0.4494], ["N", 0.0, 0.5, 0.4352], ["N", 0.1667, 0.8333, 0.4352], ["N", 0.0, 0.0, 0.4352], ["N", 0.1667, 0.3333, 0.4352], ["N", 0.3333, 0.6667, 0.4352], ["N", 0.3333, 0.1667, 0.4352], ["N", 0.5, 0.5, 0.4352], ["N", 0.6667, 0.8333, 0.4352], ["N", 0.5, 0.0, 0.4352], ["N", 0.6667, 0.3333, 0.4352], ["N", 0.8333, 0.6667, 0.4352], ["N", 0.8333, 0.1667, 0.4352], ["Ga", 0.0, 0.5, 0.3918], ["Ga", 0.1667, 0.8333, 0.3918], ["Ga", 0.0, 0.0, 0.3918], ["Ga", 0.1667, 0.3333, 0.3918], ["Ga", 0.3333, 0.6667, 0.3918], ["Ga", 0.3333, 0.1667, 0.3918], ["Ga", 0.5, 0.5, 0.3918], ["Ga", 0.6667, 0.8333, 0.3918], ["Ga", 0.5, 0.0, 0.3918], ["Ga", 0.6667, 0.3333, 0.3918], ["Ga", 0.8333, 0.6667, 0.3918], ["Ga", 0.8333, 0.1667, 0.3918], ["N", 0.1667, 0.6667, 0.3776], ["N", 0.3333, 1.0, 0.3776], ["N", 0.1667, 0.1667, 0.3776], ["N", 0.3333, 0.5, 0.3776], ["N", 0.5, 0.8333, 0.3776], ["N", 0.5, 0.3333, 0.3776], ["N", 0.6667, 0.6667, 0.3776], ["N", 0.8333, 1.0, 0.3776], ["N", 0.6667, 0.1667, 0.3776], ["N", 0.8333, 0.5, 0.3776], ["N", 0.0, 0.8333, 0.3776], ["N", 1.0, 0.3333, 0.3776], ["H", 0.3333, 1.0, 0.355], ["H", 0.1667, 0.1667, 0.355], ["H", 0.3333, 0.5, 0.355], ["H", 0.5, 0.8333, 0.355], ["H", 0.6667, 0.6667, 0.355], ["H", 0.6667, 0.1667, 0.355], ["H", 0.8333, 0.5, 0.355], ["H", 0.0, 0.8333, 0.355], ["H", 1.0, 0.3333, 0.355], ["Ga", 0.9966, 0.4987, 0.001], ["Ga", 0.163, 0.8392, 0.0009], ["Ga", 0.9923, 0.9944, 0.0013], ["Ga", 0.1502, 0.3193, 0.9969], ["Ga", 0.3255, 0.6617, 0.9981], ["Ga", 0.3289, 0.1651, 0.0012], ["Ga", 0.4958, 0.5014, 0.9994], ["Ga", 0.6622, 0.8334, 0.998], ["Ga", 0.5016, 0.0043, 0.0003], ["Ga", 0.6663, 0.3405, 0.0027], ["Ga", 0.8395, 0.6691, 0.0007], ["Ga", 0.8239, 0.1566, 0.0011], ["N", 0.1612, 0.6679, 0.0134], ["N", 0.3347, 0.0011, 0.0144], ["N", 0.1616, 0.1635, 0.0141], ["N", 0.323, 0.4924, 0.0122], ["N", 0.491, 0.832, 0.0131], ["N", 0.4973, 0.3351, 0.0142], ["N", 0.6677, 0.6646, 0.0133], ["N", 0.8261, 0.9946, 0.0158], ["N", 0.663, 0.1724, 0.0148], ["N", 0.8342, 0.5002, 0.0156], ["N", 0.9978, 0.8348, 0.0165], ["N", 0.9916, 0.3298, 0.0136], ["Ga", 0.1662, 0.6672, 0.0571], ["Ga", 0.3338, 1.0, 0.0576], ["Ga", 0.1655, 0.1665, 0.0572], ["Ga", 0.3313, 0.4984, 0.0563], ["Ga", 0.4987, 0.8329, 0.0567], ["Ga", 0.4995, 0.334, 0.0575], ["Ga", 0.6673, 0.6668, 0.0566], ["Ga", 0.8321, 0.9984, 0.058], ["Ga", 0.6661, 0.1672, 0.058], ["Ga", 0.834, 0.5007, 0.0583], ["Ga", 0.9994, 0.8336, 0.0584], ["Ga", 0.9993, 0.3327, 0.0572], ["N", 0.0, 0.5, 0.0718], ["N", 0.1667, 0.8333, 0.0718], ["N", 0.0, 0.0, 0.0718], ["N", 0.1667, 0.3333, 0.0718], ["N", 0.3333, 0.6667, 0.0718], ["N", 0.3333, 0.1667, 0.0718], ["N", 0.5, 0.5, 0.0718], ["N", 0.6667, 0.8333, 0.0718], ["N", 0.5, 0.0, 0.0718], ["N", 0.6667, 0.3333, 0.0718], ["N", 0.8333, 0.6667, 0.0718], ["N", 0.8333, 0.1667, 0.0718], ["Ga", 0.0, 0.5, 0.1152], ["Ga", 0.1667, 0.8333, 0.1152], ["Ga", 0.0, 0.0, 0.1152], ["Ga", 0.1667, 0.3333, 0.1152], ["Ga", 0.3333, 0.6667, 0.1152], ["Ga", 0.3333, 0.1667, 0.1152], ["Ga", 0.5, 0.5, 0.1152], ["Ga", 0.6667, 0.8333, 0.1152], ["Ga", 0.5, 0.0, 0.1152], ["Ga", 0.6667, 0.3333, 0.1152], ["Ga", 0.8333, 0.6667, 0.1152], ["Ga", 0.8333, 0.1667, 0.1152], ["N", 0.1667, 0.6667, 0.1294], ["N", 0.3333, 1.0, 0.1294], ["N", 0.1667, 0.1667, 0.1294], ["N", 0.3333, 0.5, 0.1294], ["N", 0.5, 0.8333, 0.1294], ["N", 0.5, 0.3333, 0.1294], ["N", 0.6667, 0.6667, 0.1294], ["N", 0.8333, 1.0, 0.1294], ["N", 0.6667, 0.1667, 0.1294], ["N", 0.8333, 0.5, 0.1294], ["N", 0.0, 0.8333, 0.1294], ["N", 1.0, 0.3333, 0.1294], ["Ga", 0.1667, 0.6667, 0.1728], ["Ga", 0.3333, 1.0, 0.1728], ["Ga", 0.1667, 0.1667, 0.1728], ["Ga", 0.3333, 0.5, 0.1728], ["Ga", 0.5, 0.8333, 0.1728], ["Ga", 0.5, 0.3333, 0.1728], ["Ga", 0.6667, 0.6667, 0.1728], ["Ga", 0.8333, 1.0, 0.1728], ["Ga", 0.6667, 0.1667, 0.1728], ["Ga", 0.8333, 0.5, 0.1728], ["Ga", 0.0, 0.8333, 0.1728], ["Ga", 1.0, 0.3333, 0.1728], ["N", 0.0, 0.5, 0.187], ["N", 0.1667, 0.8333, 0.187], ["N", 0.0, 0.0, 0.187], ["N", 0.1667, 0.3333, 0.187], ["N", 0.3333, 0.6667, 0.187], ["N", 0.3333, 0.1667, 0.187], ["N", 0.5, 0.5, 0.187], ["N", 0.6667, 0.8333, 0.187], ["N", 0.5, 0.0, 0.187], ["N", 0.6667, 0.3333, 0.187], ["N", 0.8333, 0.6667, 0.187], ["N", 0.8333, 0.1667, 0.187], ["Ga", 0.0, 0.5, 0.2304], ["Ga", 0.1667, 0.8333, 0.2304], ["Ga", 0.0, 0.0, 0.2304], ["Ga", 0.1667, 0.3333, 0.2304], ["Ga", 0.3333, 0.6667, 0.2304], ["Ga", 0.3333, 0.1667, 0.2304], ["Ga", 0.5, 0.5, 0.2304], ["Ga", 0.6667, 0.8333, 0.2304], ["Ga", 0.5, 0.0, 0.2304], ["Ga", 0.6667, 0.3333, 0.2304], ["Ga", 0.8333, 0.6667, 0.2304], ["Ga", 0.8333, 0.1667, 0.2304], ["N", 0.1667, 0.6667, 0.2446], ["N", 0.3333, 1.0, 0.2446], ["N", 0.1667, 0.1667, 0.2446], ["N", 0.3333, 0.5, 0.2446], ["N", 0.5, 0.8333, 0.2446], ["N", 0.5, 0.3333, 0.2446], ["N", 0.6667, 0.6667, 0.2446], ["N", 0.8333, 1.0, 0.2446], ["N", 0.6667, 0.1667, 0.2446], ["N", 0.8333, 0.5, 0.2446], ["N", 0.0, 0.8333, 0.2446], ["N", 1.0, 0.3333, 0.2446], ["H", 0.3333, 1.0, 0.2672], ["H", 0.1667, 0.1667, 0.2672], ["H", 0.3333, 0.5, 0.2672], ["H", 0.5, 0.8333, 0.2672], ["H", 0.6667, 0.6667, 0.2672], ["H", 0.6667, 0.1667, 0.2672], ["H", 0.8333, 0.5, 0.2672], ["H", 0.0, 0.8333, 0.2672], ["H", 1.0, 0.3333, 0.2672], ["O", 0.6855, 0.5329, 0.8065], ["O", 0.0532, 0.2417, 0.9611], ["O", 0.0002, 0.097, 0.7029], ["O", 0.41, 0.7836, 0.7599], ["Si", 0.3856, 0.0886, 0.8005], ["O", 0.9785, 0.7537, 0.811], ["Si", 0.1819, 0.2874, 0.7836], ["Si", 0.3546, 0.3261, 0.6739], ["O", 0.7728, 0.9894, 0.8013], ["O", 0.1538, 0.883, 0.9622], ["O", 0.9778, 0.4567, 0.9543], ["O", 0.0453, 0.5711, 0.6679], ["O", 0.4969, 0.06, 0.9526], ["O", 0.2301, 0.1358, 0.8691], ["Si", 0.2741, 0.0185, 0.877], ["O", 0.7214, 0.7642, 0.8241], ["Si", 0.4945, 0.5037, 0.7278], ["Si", 0.3858, 0.4464, 0.8344], ["O", 0.5195, 0.0048, 0.6635], ["O", 0.2211, 0.8472, 0.666], ["O", 0.7951, 0.6736, 0.8675], ["O", 0.8702, 0.2193, 0.8255], ["O", 0.3615, 0.1195, 0.7186], ["Si", 0.3091, 0.5091, 0.8941], ["Si", 0.7965, 0.7135, 0.901], ["O", 0.473, 0.5691, 0.8097], ["O", 0.6535, 0.582, 0.717], ["Si", 0.7423, 0.9614, 0.8978], ["Al", 0.5884, 0.3634, 0.7847], ["Si", 0.1673, 0.2117, 0.8887], ["O", 0.8607, 0.2313, 0.7655], ["O", 0.9871, 0.3287, 0.6892], ["O", 0.7131, 0.3682, 0.7644], ["Si", 0.2111, 0.6968, 0.6775], ["O", 0.4299, 0.1016, 0.8619], ["O", 0.9041, 0.6583, 0.9636], ["Si", 0.9206, 0.1631, 0.6856], ["O", 0.6122, 0.9757, 0.9109], ["O", 0.2237, 0.3373, 0.6632], ["Al", 0.8676, 0.3877, 0.7555], ["Si", 0.5172, 0.2648, 0.8531], ["O", 0.2519, 0.6, 0.9607], ["O", 0.0716, 0.2419, 0.8659], ["O", 0.2507, 0.7007, 0.712], ["O", 0.493, 0.4879, 0.9583], ["O", 0.2302, 0.0411, 0.809], ["O", 0.1069, 0.6887, 0.926], ["O", 0.6703, 0.5821, 0.9197], ["Al", 0.8364, 0.6314, 0.8336], ["O", 0.3274, 0.5141, 0.8579], ["O", 0.87, 0.0789, 0.9173], ["O", 0.0938, 0.4445, 0.8301], ["O", 0.9092, 0.3344, 0.8766], ["Si", 0.1321, 0.5199, 0.7985], ["O", 0.1886, 0.817, 0.7673], ["Al", 0.5747, 0.4158, 0.9372], ["O", 0.9644, 0.9696, 0.8373], ["Si", 0.3166, 0.813, 0.783], ["Si", 0.6126, 0.9501, 0.6811], ["O", 0.1808, 0.4333, 0.7765], ["O", 0.1004, 0.9274, 0.7058], ["O", 0.4996, 0.2615, 0.9174], ["Si", 0.8072, 0.9311, 0.8319], ["O", 0.3172, 0.6658, 0.6599], ["O", 0.0287, 0.1653, 0.7913], ["O", 0.0061, 0.5298, 0.7796], ["Si", 0.8309, 0.4231, 0.8736], ["O", 0.6996, 0.3936, 0.9601], ["O", 0.8394, 0.4815, 0.9078], ["O", 0.6532, 0.8563, 0.6609], ["O", 0.4844, 0.4062, 0.7568], ["O", 0.4996, 0.4477, 0.6606], ["O", 0.1675, 0.5076, 0.9058], ["O", 0.7503, 0.9702, 0.8619], ["O", 0.4182, 0.9618, 0.7994], ["O", 0.9515, 0.7956, 0.9149], ["O", 0.2809, 0.3199, 0.8126], ["O", 0.4421, 0.6331, 0.9087], ["O", 0.5197, 0.2368, 0.8165], ["Si", 0.989, 0.3092, 0.8498], ["O", 0.5267, 0.8592, 0.7094], ["Si", 0.9662, 0.9364, 0.697], ["O", 0.2254, 0.2267, 0.7552], ["O", 0.1051, 0.1108, 0.9167], ["Si", 0.8223, 0.3965, 0.9381], ["Al", 0.5598, 0.6527, 0.9355], ["O", 0.7233, 0.8102, 0.9064], ["Si", 0.8768, 0.1535, 0.7936], ["O", 0.833, 0.8428, 0.7182], ["Al", 0.263, 0.0101, 0.6902], ["Si", 0.9155, 0.4253, 0.6865], ["Si", 0.3632, 0.2281, 0.7425], ["Si", 0.6335, 0.6485, 0.7999], ["O", 0.9378, 0.8972, 0.6616], ["O", 0.8969, 0.4592, 0.7194], ["O", 0.2971, 0.0021, 0.9118], ["O", 0.8901, 0.6827, 0.7516], ["Si", 0.9931, 0.1007, 0.941], ["O", 0.7551, 0.0871, 0.6927], ["O", 0.8964, 0.5237, 0.846], ["O", 0.7118, 0.051, 0.969], ["O", 0.4721, 0.3847, 0.8525], ["O", 0.417, 0.593, 0.7264], ["O", 0.387, 0.3533, 0.7099], ["Si", 0.3971, 0.1193, 0.9357], ["Al", 0.0163, 0.7029, 0.7763], ["Si", 0.1379, 0.5686, 0.9359], ["O", 0.6671, 0.3271, 0.867], ["O", 0.6666, 0.7021, 0.7659], ["Si", 0.6478, 0.0773, 0.9395], ["O", 0.9451, 0.9677, 0.9621], ["O", 0.2882, 0.3574, 0.9025], ["Si", 0.7707, 0.7055, 0.7386], ["O", 0.9429, 0.1442, 0.6505], ["O", 0.2513, 0.679, 0.8052], ["O", 0.4309, 0.1806, 0.7699], ["O", 0.5921, 0.7709, 0.9621], ["O", 0.164, 0.8816, 0.8599], ["Al", 0.0871, 0.92, 0.8299], ["O", 0.7951, 0.3682, 0.6609], ["Si", 0.0303, 0.7657, 0.942], ["O", 0.7535, 0.2359, 0.9292], ["O", 0.3216, 0.1625, 0.664], ["O", 0.3347, 0.171, 0.9612], ["Si", 0.4017, 0.7325, 0.7266]]}, "definitions": "The barrier for holes is the channel's valence edge less the insulator's, and that for electrons is the insulator's conduction edge less the channel's. By our own rule, the glass's valence edge passes over one filled level for every 20 anions, which in oxides usually puts it 0.2 to 0.7 eV under the highest, and with nitrogen can put it further. Its conduction edge passes over up to as many empty levels that are spread over fewer than ten atoms.", "run_times": ["r²SCAN and HSE06 on the channel's crystal (4 atoms): 11 s on 16 vCPUs (Intel Xeon).", "melt, quench and vibrations of the glass with PET-MAD, 6 runs (116 atoms): 2,184 to 2,346 s each on 4 vCPUs (AMD EPYC).", "r²SCAN relaxation of the glass in the DFT code, 6 runs (116 atoms): 107 to 225 s each on 16 vCPUs (AMD EPYC, Intel Xeon).", "levels of the glass in the DFT code, once with HSE06 and twice with dielectric-dependent PBE0, 6 runs (116 atoms): 189 to 423 s each on 16 vCPUs (AMD EPYC).", "melt and quench of the insulator on the channel with PET-MAD, 10 runs (293 atoms): 692 to 1,812 s each on 16 vCPUs (AMD EPYC, Intel Xeon).", "r²SCAN relaxation of the stack in the DFT code, 10 runs (383 atoms): 244 to 848 s each on 16 vCPUs (AMD EPYC, Intel Xeon)."]}